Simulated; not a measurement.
{"formula": "Li3Co(CO3)(PO4)", "space_group": "P2_1/m", "property": "band gap", "method": {"name": "HSE06, without phonons or spin–orbit coupling", "program": "dft", "known_error": "In our tests on 44 magnetic insulators of 3d metals, HSE06 missed the measured gap, mostly an edge of absorption, by 0.7 eV on average, and was usually too wide."}, "notes": ["Whether the gap is direct is judged in the zone of the magnetic cell, which is twice as large as the crystal's primitive cell and folds its bands.", "Excitations within a partly filled d shell can absorb light far below this gap.", "The remaining notes are on the crystal's structure and ground state.", "r²SCAN+U can choose the wrong magnetic order, or give one to a crystal that really has none."], "values": {"band_gap_eV": 4.87, "gap_type": "indirect, but nearly direct", "least_direct_gap_eV": 4.9, "sizes_of_the_largest_moments_within_atomic_spheres_μB": {"Co": 2.61}}, "structure": {"cell": {"a": 4.926, "b": 6.35, "c": 8.402, "beta": 96.49}, "sites": [["Li", "2e", 0.2004, 0.25, 0.1036], ["Li", "4f", 0.2669, 0.5153, 0.7269], ["Co", "2e", 0.784, 0.25, 0.6688], ["C", "2e", 0.6706, 0.25, 0.9599], ["P", "2e", 0.2649, 0.25, 0.4095], ["O", "2e", 0.1614, 0.25, 0.5734], ["O", "2e", 0.4872, 0.25, 0.8361], ["O", "2e", 0.5817, 0.25, 0.4322], ["O", "2e", 0.5996, 0.25, 0.1023], ["O", "2e", 0.9207, 0.25, 0.933], ["O", "4f", 0.1585, 0.062, 0.3031]], "relaxed_in": "r²SCAN+U (U = 2.3 eV on Co)", "starting_structure": "a calculated one from the Materials Project"}, "ground_state": {"method": "r²SCAN+U", "program": "dft", "energy_above_hull_meV_per_atom": 52, "band_gap_eV": 3.77, "magnetic_order": "antiferromagnetic"}, "run_times": {"this_property": ["HSE06 single point with band energies (52 atoms, 12 k-points, bands at 5 k-points, spin-polarised): 2.4 min on 16 vCPUs (AMD EPYC)."]}}